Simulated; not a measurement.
{"formula": "Al2(HPO3)3·4H2O", "space_group": "P2_1", "property": "refractive index and optical absorption", "method": {"name": "r²SCAN by independent particles, moved to HSE06's gap, without excitons, local fields, phonons or spin–orbit coupling", "program": "dft", "known_error": "In our tests on 54 crystals with direct gaps over 1.2 eV, it missed the refractive index measured below the gap by 3% on average, while Abbe numbers were about a quarter too high, and absorption near the edge was often only half the measured."}, "notes": ["The onsets share the error of HSE06's gap. In our tests on 19 crystals other than halides to which it gave over 6 eV, HSE06 missed the measured gap, mostly an edge of absorption, by 0.65 eV on average, and was usually too narrow.", "Coordinates of k are in the reciprocal axes of the conventional cell.", "The remaining notes are on the crystal's structure and ground state.", "The gap in r²SCAN is typically 20 to 30% too narrow, by our tests."], "structure": {"cell": {"a": 7.564, "b": 9.917, "c": 8.1, "beta": 111.15}, "sites": [["Al", "2a", 0.0635, 0, 0.0234], ["Al", "2a", 0.4116, 0.7737, 0.6246], ["H", "2a", 0.0459, 0.738, 0.457], ["H", "2a", 0.1058, 0.1594, 0.3674], ["H", "2a", 0.1285, 0.8251, 0.336], ["H", "2a", 0.1614, 0.5932, 0.2923], ["H", "2a", 0.241, 0.4538, 0.244], ["H", "2a", 0.2616, 0.2424, 0.5069], ["H", "2a", 0.2699, 0.9478, 0.7706], ["H", "2a", 0.2697, 0.0297, 0.6026], ["H", "2a", 0.3509, 0.6792, 0.0768], ["H", "2a", 0.3793, 0.3065, 0.9154], ["H", "2a", 0.461, 0.4535, 0.7829], ["P", "2a", 0.2184, 0.7215, 0.9142], ["P", "2a", 0.2526, 0.2747, 0.9994], ["P", "2a", 0.4554, 0.9737, 0.3429], ["O", "2a", 0.0408, 0.6375, 0.8779], ["O", "2a", 0.084, 0.3686, 0.923], ["O", "2a", 0.1368, 0.5188, 0.2088], ["O", "2a", 0.1538, 0.1837, 0.493], ["O", "2a", 0.1592, 0.7539, 0.4258], ["O", "2a", 0.1845, 0.8721, 0.9267], ["O", "2a", 0.2039, 0.1276, 0.9547], ["O", "2a", 0.2409, 0.9744, 0.2504], ["O", "2a", 0.3049, 0.6975, 0.7741], ["O", "2a", 0.3244, 0.9509, 0.6773], ["O", "2a", 0.3531, 0.3025, 0.1973], ["O", "2a", 0.4683, 0.6044, 0.5603], ["O", "2a", 0.4885, 0.353, 0.5311]], "relaxed_in": "r²SCAN", "starting_structure": "a calculated one from the Materials Project"}, "values": {"refractive_index_at_long_wavelengths": 1.53, "electronic_permittivity": 2.33, "refractive_index_at_589_nm": 1.54, "birefringence_at_long_wavelengths": 0.009, "birefringence_at_589_nm": 0.009, "abbe_number": 80, "onset_of_direct_absorption_at_1_per_μm_eV": 8.25, "onset_above_band_gap_eV": 0.44, "onset_of_direct_absorption_at_10_per_μm_eV": 8.78, "direct_absorption_at_589_nm_per_μm": 0, "efficiency_of_an_ideal_solar_cell_0.5_μm_thick_by_direct_absorption_percent": 0.0}, "ground_state": {"method": "r²SCAN", "program": "dft", "energy_above_hull_meV_per_atom": 2, "magnetic_order": "none"}, "notes_on_the_results": {"notes": ["Every transition is moved up by 1.15 eV, which makes the least direct gap 7.83 eV, as in HSE06. The band gap in HSE06 is 7.80 eV, and without phonons nothing is absorbed between the two.", "The transition across r²SCAN's least direct gap, at a point near k = (0.02, 0, 0.3), is weak: its Kane energy 2|p|²/m is 0.04 eV, as a mean over polarisations. The first transition at that point whose mean Kane energy is 1 eV or more lies 1.32 eV higher.", "Direct absorption that is under 1 per μm, but can still matter in a thick piece, begins at the least direct gap of 7.83 eV.", "Some polarisation reaches 1 per μm at 8.02 eV, and at 8.26 eV all of them do, a spread of 0.23 eV. The first polarisation lies along b and the last at 4° from a, 90° apart. In between, the strongest absorption falls back to 1.2 per μm, at 8.24 eV.", "Up to 15 eV, the mean ε₂, smoothed, has a peak of 2.1 at 12.2 eV."]}, "run_times": {"this_property": ["HSE06 single point with band energies (58 atoms, 12 k-points, bands at 8 k-points): 1.8 min on 16 vCPUs (AMD EPYC).", "r²SCAN single point with independent-particle optics, 2 runs (58 atoms, 45 k-points): 48 s (1 k-point for the optics, 108 empty bands) and 13 min (155 empty bands) on 16 vCPUs (AMD EPYC).", "Together these used 4.0 vCPU-hours."]}}